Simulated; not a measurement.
{"molecule": "HfS", "what": "The cross section and rate for the ionisation of hafnium monosulfide by electrons, with its polarisability, in the gas", "formula": "HfS", "about": "Each species is calculated as one molecule in vacuum, in its lowest form found. Molecules are chosen to fill series, and some have never been made.", "series": ["The ions of MS, in the gas"], "method": {"structure": "The lowest form found of the neutral, a singlet, from starts that the learned potential OrbMol-v2 proposed. It was relaxed in ωB97X-D3(BJ), in PySCF.", "cross_section": "The binary-encounter-Bethe (BEB) model of Kim and Rudd (Phys. Rev. A 50, 3954), a formula with no fitted constant, on the binding and kinetic energies of Hartree–Fock orbitals from PySCF 2.15.1. Those are in def2-TZVP. The level with the largest share (99%) of the orbital that ωB97X-D3(BJ)'s ion lacks is moved to ωB97M-V's vertical ionisation energy, as is any that lies above that, and the others keep Hartree–Fock's energies, which are often too deep. The rates depend strongly on those levels, so they're rougher than the peak. It's the total over all the ions that a collision gives, but leaves out excitation followed by autoionisation. Orbitals of like energies are listed together. Atoms beyond Ne have that basis uncontracted, and SBKJC core potentials, after Huo and Kim (Chem. Phys. Lett. 319, 576). Ionisation from those cores is left out.", "on_G₀W₀'s_levels": "The same sum, on ωB97X-D3(BJ)'s orbitals in that basis, with their binding energies from PySCF's G₀W₀ (density-fitted, by analytic continuation), and with no level moved. Each estimates a band of the photoelectron spectrum, without spin–orbit coupling, though beyond about 20 eV a real band often breaks up into satellites. Levels that DFT puts deeper than 40 eV only keep DFT's energies, and are marked so. A level's make-up is Löwdin's, in the free atoms' orbitals.", "dipole_and_polarisability": "ωB97M-V without its VV10 term, in PySCF, with all electrons in x2c-TZVPPall and diffuse functions. The polarisability is the electronic part alone, from the dipole in small static fields."}, "checks_against_measurements": ["On 1 measured peak cross section of a transition metal's compound, BEB on Hartree–Fock's levels is off by 0.30 Å² (2.0%), but that is too few to judge. BEB on G₀W₀'s levels is off by 9.7%.", "The rates, and the cross sections away from the peak, aren't checked.", "On 23 measured first photoelectron bands of transition metals' compounds (mostly closed shells), G₀W₀ is off by a mean of 0.25 eV (2.6%) and at most 0.7 eV, which passes the limit of 5% that was set beforehand. Their deeper levels aren't checked.", "On 16 measured polarisabilities (of hydrides, halides, three metallocenes and OsO4), ωB97M-V is off by a mean of 0.31 Å³ (3.6%), which passes the limit of 6% that was set beforehand, as do its trends. It had no case like this one, so this counts as unchecked."], "vertical_ionisation_energy_eV": {"ωB97M-V": 7.76, "PBE0-D3(BJ)": 7.48, "r²SCAN-D4": 7.34, "B2GP-PLYP-D3(BJ)": 7.51, "CCSD(T)": 7.62}, "Hartree–Fock_orbitals_[binding_eV,kinetic_eV,electrons]": [[7.5, 14.2, 2, "moved to the ionisation energy"], [9.8, 18.2, 4], [10.9, 23.5, 2], [23.1, 14.5, 2], [46.2, 43.5, 6], [83.1, 33.2, 2]], "BEB_cross_section_Å²": {"8 eV": 0.0877, "10 eV": 0.946, "12 eV": 2.53, "15 eV": 4.68, "20 eV": 7.07, "30 eV": 9.34, "50 eV": 10.2, "70 eV": 9.87, "100 eV": 8.96, "200 eV": 6.52, "500 eV": 3.6, "1000 eV": 2.13}, "its_peak": {"eV": 50, "Å²": 10.2}, "BEB_rate_coefficient_for_Maxwellian_electrons_m³_per_s": {"kT = 2 eV": {"value": 1.2e-15, "with_the_methods'_highest_and_lowest_ionisation_energies": [1.2e-15, 1.5e-15]}, "kT = 3 eV": {"value": 6.8e-15, "with_the_methods'_highest_and_lowest_ionisation_energies": [6.8e-15, 7.8e-15]}, "kT = 5 eV": {"value": 3e-14, "with_the_methods'_highest_and_lowest_ionisation_energies": [3e-14, 3.3e-14]}, "kT = 10 eV": {"value": 1.1e-13, "with_the_methods'_highest_and_lowest_ionisation_energies": [1.1e-13, 1.2e-13]}}, "on_G₀W₀'s_levels": {"G₀W₀_levels_[binding_eV,kinetic_eV,electrons,make-up]": [[7.6, 16.0, 2, "73% Hf 6s, 21% Hf 5d"], [9.6, 19.1, 4, "74% S 3p, 23% Hf 5d"], [10.4, 23.3, 2, "73% S 3p"], [19.5, 14.3, 2, "83% S 3s"], [42.0, 43.5, 6, "99% Hf 5p", "DFT's"], [74.4, 33.7, 2, "99% Hf 5s", "DFT's"]], "BEB_cross_section_Å²": {"8 eV": 0.157, "10 eV": 1.09, "12 eV": 2.78, "15 eV": 4.96, "20 eV": 7.38, "30 eV": 9.82, "50 eV": 10.8, "70 eV": 10.4, "100 eV": 9.46, "200 eV": 6.88, "500 eV": 3.8, "1000 eV": 2.25}, "its_peak": {"eV": 50, "Å²": 10.8}, "BEB_rate_coefficient_for_Maxwellian_electrons_m³_per_s": {"kT = 2 eV": 1.4e-15, "kT = 3 eV": 7.3e-15, "kT = 5 eV": 3.2e-14, "kT = 10 eV": 1.1e-13}, "agreement": "Its first level, at 7.58 eV, is 2% below ωB97M-V's vertical ionisation energy. Its peak is 5% above that on Hartree–Fock's levels, and its rate at kT = 3 eV is 8% above theirs."}, "in_ωB97M-V": {"dipole_moment_D": 4.46, "mean_polarisability_Å³": 14.9}, "atoms_in_ωB97X-D3(BJ)_Å": "Hf 0.000 0.000 0.000; S -1.149 -1.796 -0.319", "run_times": ["ωB97X-D3(BJ) relaxations of a neutral species, with its vibrations, and its single points in four functionals and with spin–orbit coupling, and its ions at that structure, its Hartree–Fock orbitals and its dipole in small fields, in PySCF (2 atoms): 241 s on 4 vCPUs (AMD EPYC).", "ωB97X-D3(BJ) single points of a neutral and its cation, with the neutral's Hartree–Fock orbitals and G0W0 levels, in PySCF (2 atoms): 10 s on 4 vCPUs (AMD EPYC)."]}